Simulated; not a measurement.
{"formula": "Co13Ga3", "space_group": "Amm2", "property": "surface energy and work function", "of": {"face": "(1 0 0)", "terminations": ["Co3Ga, with 4 Co at 1.77 Å beneath it as cut", "Co3Ga, with Co3Ga at 1.84 Å and 4 Co at 3.61 Å beneath it as cut"]}, "method": {"name": "r²SCAN on a slab", "program": "dft", "known_error": "In our r²SCAN tests on four faces of Fe and Ni, work functions were 0.25 to 1.0 eV too low, and Fe's mean surface energy matched measurement; other magnets' are untested."}, "notes": ["The slab was started in the crystal's magnetic order, and no other was tried at the face.", "The surface stress is rough: in our test on one face of a metal, it went from 0.8 to 1.9 N/m with the mesh and the thickness.", "The moments are sizes, for each element's outermost atoms, however deep those lie. Each is within a sphere whose radius is about 0.4 of its atom's shortest bond, so a change in that bond at the face changes the value by that alone.", "The cut breaks 35.7 Co–Co (2.51 to 2.60 Å), 23.8 Co–Ga (2.51 to 2.59 Å) and 4.0 Ga–Ga (2.71 Å) bonds per nm², for the two new faces together.", "The slab's two sides differ, so its energy and stress are their means, and any pair of numbers is in the order of the terminations.", "The slab is bare and stoichiometric. A learned potential (PET-OMat) chose its cut and starting positions, from which r²SCAN relaxed it, with its middle held. A reconstruction may have been missed, and no other thickness was tried.", "The remaining notes are on the crystal's structure and ground state.", "r²SCAN puts the magnetic metals Cr, Fe and Co too low in energy beside many of their compounds, so one that has been made can seem unstable, most of all where that element is among its competing phases.", "r²SCAN can give a metal moments that are too large, or that the real one lacks, and can choose the wrong order."], "values": {"mean_surface_energy_J_per_m2": 1.92, "work_function_eV": [4.36, 4.45], "mean_tensile_surface_stress_averaged_over_directions_N_per_m": 2.5, "outer_atoms_move_out_from_slab_middle_A": [{"Co": -0.06, "Ga": 0.12}, {"Co": -0.07, "Ga": 0.16}], "moment_within_spheres_of_topmost_atoms_μB": [{"Co": 1.93}, {"Co": 1.86}], "their_moment_within_spheres_in_the_crystal_μB": [{"Co": 1.75}, {"Co": 1.7}]}, "structure": {"cell": {"a": 7.211, "b": 6.969, "c": 7.226}, "sites": [["Co", "2a", 0, 0, 0], ["Co", "2a", 0, 0, 0.4825], ["Co", "2b", 0.5, 0, -0.0007], ["Co", "4c", 0.2445, 0, 0.2344], ["Co", "4d", 0, 0.2475, 0.2408], ["Co", "4e", 0.5, 0.2454, 0.7353], ["Co", "8f", 0.2462, 0.2485, 0.4912], ["Ga", "2b", 0.5, 0, 0.4721], ["Ga", "4c", 0.2451, 0, 0.7475]], "relaxed_in": "r²SCAN", "starting_structure": "a calculated one from the Alexandria database", "slab": {"atoms": 32, "thickness_A": 14.4, "surface_cell": {"a": 5.02, "b": 5.02, "gamma": 92.1}}}, "ground_state": {"method": "r²SCAN", "program": "dft", "energy_above_hull_meV_per_atom": 49, "magnetic_order": "ferromagnetic"}, "run_times": {"this_property": ["The learned potential PET-OMat, first guess at the structure, which DFT may not use (16 atoms): 9 s on 4 vCPUs (AMD EPYC).", "The learned potential PET-OMat, screening and relaxations of candidate slabs, 3 runs (at most 96 atoms): from 53 s (1 face) to 2.4 min (12 faces) on 16 vCPUs, summing to 4.8 min.", "r²SCAN relaxation in a fixed cell, 4 runs (spin-polarised, cell with vacuum): from 2.9 min (32 atoms, 64 k-points, 5 steps) to 14 min (48 atoms, 40 k-points, 6 steps) on 16 vCPUs, summing to 31 min.", "r²SCAN single point, 7 runs (spin-polarised): from 67 s (16 atoms, 1,089 k-points) to 16 min (48 atoms, 77 k-points, cell with vacuum) on 16 vCPUs, summing to 56 min.", "Together these used 25 vCPU-hours.", "These runs were for 4 cuts of its faces together."]}}